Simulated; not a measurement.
{"formula": "ScFe2Si2", "space_group": "Pbcm", "property": "altermagnetism and spin splitting", "method": {"name": "r²SCAN", "program": "dft", "known_error": "Its classing of a given order agreed with a second analysis for all 137 antiferromagnets in our tests, so it is as sure as the calculated order and structure."}, "notes": ["The remaining notes are on the crystal's structure and ground state.", "r²SCAN can choose the wrong magnetic order, or give one to a crystal that really has none."], "caution": "The crystal's structure or ground state is in some doubt; see the notes after the results.", "values": {"is_altermagnet": false, "largest_spin_moment_within_a_sphere_μB": 2.2, "best_other_order_less_best_altermagnet_meV_per_magnetic_atom": -191}, "structure": {"cell": {"a": 7.457, "b": 7.073, "c": 4.99}, "sites": [["Sc", "4d", 0.2458, 0.0954, 0.25], ["Fe", "4c", 0.6154, 0.25, 0], ["Fe", "4d", 0.1139, 0.4883, 0.25], ["Si", "4c", 0.9501, 0.25, 0], ["Si", "4d", 0.4148, 0.4498, 0.25]], "relaxed_in": "r²SCAN", "starting_structure": "a measured one from the Crystallography Open Database"}, "ground_state": {"method": "r²SCAN", "program": "dft", "energy_above_hull_meV_per_atom": 0, "magnetic_order": "antiferromagnetic"}, "notes_on_the_results": {"notes": ["In the calculated order, spins are parallel out to 2.49 Å, and opposed in all of the Fe2–Fe2 pairs at 3.02 Å and in all at 3.92 Å. An element's sites are numbered as they come in the structure. The real crystal's pattern can be another.", "It isn't an altermagnet, since an inversion takes one spin's atoms to the other's, which makes the two spins' bands the same at every k-point. Of the orders that were searched, the best altermagnet lies 191 meV per Fe higher. That compares the best order of each sort on the structure and k-points of the search's rougher runs, and so leaves out what each gains by relaxing.", "The remaining notes are on the crystal's structure and ground state.", "Calculated moments can open a gap as narrow as this crystal's in one that is really a metal, as r²SCAN's do in TaSe₂, though a real gap may also be wider."]}}